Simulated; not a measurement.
{"film": "silicon-rich hydrogenated amorphous silicon nitride (SiN:H) with 13% H", "gas": "NH₃", "bond": "Si–H", "reaction": "Si–H + NH₃ → Si–NH₂ + H₂", "method": "Plane-wave PAW DFT in VASP 6.6.1, at Γ, in fixed periodic cells with one molecule and no spin. The learned potential PET-MAD, with D3(BJ), proposed paths from each bond's roomiest sides, chose the bonds that DFT repeats, and chose the optimiser's steps. r²SCAN+rVV10 converged every minimum and saddle on its own forces at 400 eV, and relaxed down both sides of each saddle. Vibrations, and the energies that an outcome or a doubt quotes, are also at those settings. The other energies are single points at those structures, at 600 eV and with harder PAW datasets for most non-metals, in r²SCAN+rVV10, r²SCAN, rev-vdW-DF2 and PBE0-D3(BJ), of which the last three may prefer other structures. The top and the products were also tried as a triplet and with opposed spins, in r²SCAN+rVV10.", "cells": "The film is modelled by 5 periodic cells, with no surface, which were chosen from 12 for a low energy and a wide gap. Each was built from chosen groups, with no dangling bond, by Wooten, Winer and Weaire's bond switching on our own rough springs, at a chosen 2.6 g/cm³, so its chemistry is assumed, and a deposited film has more defects. The learned potential PET-MAD-S 1.6 then relaxed each, with or without a brief anneal, and kept whichever of 50 or more local disturbances lowered it, and r²SCAN+rVV10 relaxed it to zero stress. This record uses 3 of them, with their atoms relaxed again in VASP.", "atoms_in_a_cell": {"Si": 52, "N": 56, "H": 16}, "check_against_measurements": "These reactions missed our check against the literature, which is thin, and covers only H₂O and H₂ at Si–O, Ge–O, Si–Si and Si–N. With zero-point energies, r²SCAN+rVV10's lowest energies of reaction were 0.5 to 1.6 eV under four measured enthalpies, in silica, a sodium silicate and amorphous silicon, with one sign right. That mean error of 1.1 eV, or 530% of their size, misses both our first mark of 35% and the looser 0.3 eV that replaced it. Looking afterwards, we found each measured value between our lowest and typical ones, so these quickly made cells' most strained bonds are probably weaker than those that such measurements see. Only two of three measured orders were right, as H₂ came out harder to free from silicon than from its nitride. Two barriers met their mark of 25% on average, which says little: H₂'s release from silicon was 36% too high, and SiO₂'s typical barrier for H₂O matched a value that a model only extrapolates from the growth of cracks.", "known_errors": "In 14 such reactions of small molecules, all four functionals put the top too low against CCSD(T), by 0.16 to 0.23 eV on average (12 to 18%). So their agreement doesn't bound the error, and a rate may be 10³ to 10⁴ times too high at 25 °C, though tunnelling would raise the true one. Their energies of reaction were 0.03 to 0.05 eV off (4 to 8%). At 26 bonds in films, none of them a sulphide or selenide, our second DFT code agreed in r²SCAN+rVV10 to about 0.01 eV (1 to 2%). So did a 2×2×2 mesh, but for In₂O₃ and silicon's Si–Si, where it was 0.05 to 0.08 eV higher (3 to 13%). The search can miss the molecule's lowest pose near a bond, which leaves a barrier too low. The rest is by the learned potential. In a cell twice as wide, tops moved by 0.05 eV on average (3%) and products by 0.08 eV (13%), mostly down. The choice of random bonds leaves a typical value unsure by about 0.2 eV (11% of a top, and 27% of an energy of reaction), and a lowest value depends on these cells' few most strained bonds. In eight cases of silicon's compounds with no metal, a search with twice the effort moved no lowest or median top or energy of reaction by over 0.07 eV (7% of their mean size).", "definitions": "The molecule H–Y splits across one of the film's bonds M–X, to give M–Y and X–H. Here M is Si, X is H, and Y is the molecule's N. Energies over the free gas include the strain of making room in a cell of fixed volume, which a surface would spare, and which can outweigh the bonds' own energies in a dense film or for a large molecule. The molecule reacts alone, inside the film. A second molecule, a surface, a charge or a radical can lower the barrier greatly. Other reactions, as where H goes to an atom that isn't bonded to M, weren't searched, and may be easier or end lower. These products too may lie lower once they have moved further apart. The top is the path's highest saddle, and the barrier counts from the lowest minimum found before it, which is usually the intact molecule near the bond or bound to M. Its way through the film to that minimum isn't included, and may be the slower step. The potential also proposed other forms of the molecule and of the products near the path's two ends, and the ways between those and the path weren't followed. The energy of reaction is that of the products' lowest form found, with the molecule that leaves taken to the gas. Where the film relaxed lower once the gas was taken away, energies count from that. Rates are for one bond, by harmonic transition-state theory, with no tunnelling or back reaction. Only the molecule, M, X and X's own H vibrate, none more softly than 60 cm⁻¹. A prefactor goes with the barrier as given, and so holds the zero-point term. The rate at 1 bar is the rate once there times the chance that a molecule is there, in equilibrium with an ideal gas, and free energies have each gas at 1 bar. The film needn't last at these temperatures.", "search": "The cells have 36 such bonds. The potential searched 24 at random, and 11 more whose tops or products were their cell's lowest in a quicker look at the rest. At the random ones it found a saddle at 19, other bonds reacting too or instead at 2, no path at 1, the molecule falling apart once it was put there at 1 and products that didn't last at 1. Those counts aren't DFT's.", "summary_eV": {"the lowest top over the free gas": {"r²SCAN+rVV10": 0.71, "r²SCAN": 1.0, "rev-vdW-DF2": 0.76, "PBE0-D3(BJ)": 0.68}, "the barrier at the bond with the lowest top": {"r²SCAN+rVV10": 1.19, "r²SCAN": 1.21, "rev-vdW-DF2": 1.2, "PBE0-D3(BJ)": 1.19}, "the lowest energy of reaction": {"r²SCAN+rVV10": -0.86, "r²SCAN": -0.69, "rev-vdW-DF2": -0.81, "PBE0-D3(BJ)": -0.79}, "a typical top over the free gas": {"r²SCAN+rVV10": 1.41, "r²SCAN": 1.72, "rev-vdW-DF2": 1.44, "PBE0-D3(BJ)": 1.29, "note": "It's over 3 bonds. A doubt at one of them: The path's stretches weren't all joined by saddles' own descents, so it may have a further hump."}, "a typical barrier": {"r²SCAN+rVV10": 1.43, "r²SCAN": 1.43, "rev-vdW-DF2": 1.4, "PBE0-D3(BJ)": 1.41, "note": "It's over 3 bonds. A doubt at one of them: The path's stretches weren't all joined by saddles' own descents, so it may have a further hump."}, "a typical energy of reaction": {"r²SCAN+rVV10": -0.41, "r²SCAN": -0.23, "rev-vdW-DF2": -0.33, "PBE0-D3(BJ)": -0.39, "note": "It's over 3 bonds."}}, "methods_agree_on": {"the sign of the lowest energy of reaction": true, "the sign of a typical energy of reaction": true, "the order of the bonds' tops": true, "the order of their energies of reaction": true}, "bonds": [{"cell": 1, "atoms_M_and_X": [6, 110], "chosen_for": "a low top", "no_result": "r²SCAN+rVV10 gave no result here. Other bonds reacted."}, {"cell": 1, "atoms_M_and_X": [28, 114], "chosen_for": "a low top", "outcome": "The path has one saddle. The barrier counts from another minimum of the molecule's, which lies 0.60 eV under the path's start.", "over_the_free_gas_and_the_bare_film_eV": {"before the top": {"r²SCAN+rVV10": -0.27, "r²SCAN": 0.02, "rev-vdW-DF2": -0.18, "PBE0-D3(BJ)": -0.31}, "top": {"r²SCAN+rVV10": 0.73, "r²SCAN": 1.03, "rev-vdW-DF2": 0.75, "PBE0-D3(BJ)": 0.69}, "products": {"r²SCAN+rVV10": -0.73, "r²SCAN": -0.56, "rev-vdW-DF2": -0.66, "PBE0-D3(BJ)": -0.69}}, "barrier_eV": {"r²SCAN+rVV10": 1.0, "r²SCAN": 1.0, "rev-vdW-DF2": 0.93, "PBE0-D3(BJ)": 1.0}, "r²SCAN+rVV10": {"zero-point_energies_to_add_eV": {"before the top": 0.11, "top": 0.0, "products": -0.16}, "top's_imaginary_wavenumber_with_the_rest_of_the_film_held_per_cm": 518, "bare_film": {"M's_neighbours_Å": "H 1.48, H 1.49, N 1.69, N 1.72", "X's_neighbours_Å": "Si 1.49", "distances_Å": {"M–X": 1.49}, "Bader_charges": {"M": 2.9, "X": -0.68}, "gap_at_Γ_eV": {"r²SCAN+rVV10": 2.51, "PBE0-D3(BJ)": 3.99}}, "before the top": {"distances_Å": {"M–X": 1.47, "M–Y": 3.32, "Y–H": 1.02, "X–H": 2.93}, "Bader_charges": {"M": 2.9, "X": -0.66, "Y": -1.25, "H": 0.41}, "Y's_neighbours_Å": "H 1.02, H 1.02, H 1.02", "gap_at_Γ_eV": {"r²SCAN+rVV10": 2.47, "PBE0-D3(BJ)": 3.96}}, "top": {"distances_Å": {"M–X": 2.79, "M–Y": 1.76, "Y–H": 1.32, "X–H": 0.95}, "Bader_charges": {"M": 3.01, "X": -0.49, "Y": -1.57, "H": 0.35}, "other_bonds_changed": {"made": {"Si–H(X)": 1}}, "gap_at_Γ_eV": {"r²SCAN+rVV10": 2.53, "PBE0-D3(BJ)": 4.02}}, "products": {"distances_Å": {"M–Y": 1.7}, "Bader_charges": {"M": 3.02, "Y": -1.67}, "Y's_neighbours_Å": "H 1.02, H 1.02, Si 1.70", "gap_at_Γ_eV": {"r²SCAN+rVV10": 2.5, "PBE0-D3(BJ)": 3.98}}, "atoms_about_M_at_the_top_Å": "Si(M) 0.00 0.00 0.00; H 1.22 -0.63 0.55; N 0.05 -0.16 -1.67; N -1.46 -0.62 0.61; N(Y) 0.09 1.72 0.37; H(H) 0.83 1.99 -0.69; H -0.81 2.21 0.40; H 0.63 2.03 1.20; Si -1.26 -0.77 2.34; H(X) 1.39 1.94 -1.45; N 0.20 0.04 2.86; H 2.76 0.60 -0.60; Si 1.52 0.51 -2.45; Si -1.40 -0.36 -2.61; N 2.97 0.19 -1.52; H 0.38 3.89 -0.69; H 1.40 1.66 -3.40; N 1.35 2.61 2.88; H 2.00 3.25 -2.78; N 2.93 3.60 -2.54", "rates": {"25 °C": {"log10_prefactor_per_s": 13.9, "log10_rate_once_there_per_s": -3.1, "log10_rate_at_1_bar_per_s": -7.4, "its_range_over_the_methods": [-12.4, -6.7], "free_energy_of_reaction_eV": -0.74}, "400 °C": {"log10_prefactor_per_s": 12.6, "log10_rate_once_there_per_s": 5.1, "log10_rate_at_1_bar_per_s": -0.9, "its_range_over_the_methods": [-3.1, -0.6], "free_energy_of_reaction_eV": -0.61}, "900 °C": {"log10_prefactor_per_s": 12.2, "log10_rate_once_there_per_s": 7.9, "log10_rate_at_1_bar_per_s": 1.5, "its_range_over_the_methods": [0.3, 1.7], "free_energy_of_reaction_eV": -0.5}}}}, {"cell": 2, "atoms_M_and_X": [7, 115], "chosen_for": "being typical", "outcome": "The path has one saddle. The molecule rests on another atom than M, and the barrier includes its move from there, where it may split more easily.", "over_the_free_gas_and_the_bare_film_eV": {"before the top": {"r²SCAN+rVV10": -0.59, "r²SCAN": -0.27, "rev-vdW-DF2": -0.51, "PBE0-D3(BJ)": -0.72}, "top": {"r²SCAN+rVV10": 1.49, "r²SCAN": 1.79, "rev-vdW-DF2": 1.54, "PBE0-D3(BJ)": 1.4}, "products": {"r²SCAN+rVV10": -0.39, "r²SCAN": -0.2, "rev-vdW-DF2": -0.31, "PBE0-D3(BJ)": -0.37}}, "barrier_eV": {"r²SCAN+rVV10": 2.07, "r²SCAN": 2.06, "rev-vdW-DF2": 2.05, "PBE0-D3(BJ)": 2.12}, "r²SCAN+rVV10": {"zero-point_energies_to_add_eV": {"before the top": 0.17, "top": -0.03, "products": -0.12}, "top's_imaginary_wavenumber_with_the_rest_of_the_film_held_per_cm": 1313, "bare_film": {"M's_neighbours_Å": "H 1.48, N 1.75, N 1.77, Si 2.41", "X's_neighbours_Å": "Si 1.48", "distances_Å": {"M–X": 1.48}, "Bader_charges": {"M": 2.14, "X": -0.65}, "gap_at_Γ_eV": {"r²SCAN+rVV10": 2.65, "PBE0-D3(BJ)": 4.09}}, "before the top": {"distances_Å": {"M–X": 1.49, "M–Y": 3.76, "Y–H": 1.02, "X–H": 3.71}, "Bader_charges": {"M": 2.08, "X": -0.66, "Y": -1.43, "H": 0.46}, "Y's_neighbours_Å": "H 1.02, H 1.03, H 1.03, Si 1.97", "other_bonds_changed": {"made": {"Si–N(Y)": 1}}, "gap_at_Γ_eV": {"r²SCAN+rVV10": 2.56, "PBE0-D3(BJ)": 3.98}}, "top": {"distances_Å": {"M–X": 1.84, "M–Y": 1.84, "Y–H": 1.25, "X–H": 1.08}, "Bader_charges": {"M": 2.22, "X": -0.5, "Y": -1.51, "H": 0.37}, "gap_at_Γ_eV": {"r²SCAN+rVV10": 2.59, "PBE0-D3(BJ)": 4.01}}, "products": {"distances_Å": {"M–Y": 1.77}, "Bader_charges": {"M": 2.1, "Y": -1.67}, "Y's_neighbours_Å": "H 1.02, H 1.03, Si 1.77, Si 2.14", "other_bonds_changed": {"made": {"Si–N(Y)": 1}}, "gap_at_Γ_eV": {"r²SCAN+rVV10": 2.66, "PBE0-D3(BJ)": 4.11}}, "atoms_about_M_at_the_top_Å": "Si(M) 0.00 0.00 0.00; N -0.63 -1.18 -1.15; N 1.29 0.83 -0.96; N(Y) 1.09 -1.19 0.88; H(X) -1.04 -0.85 1.26; H(H) -0.07 -1.31 1.34; Si -1.25 1.81 1.04; H 1.43 -1.99 0.35; H 1.79 -0.86 1.53; Si 0.33 -1.47 -2.57; Si 2.74 -0.17 -1.23; Si -2.18 -1.96 -1.07; H 0.75 -0.97 3.07; N -2.71 1.10 1.62; N 3.82 -0.85 0.04; H -0.84 -3.67 1.44; Si -3.68 -1.64 0.75; N -2.96 -2.27 2.25", "rates": {"25 °C": {"log10_prefactor_per_s": 16.2, "log10_rate_once_there_per_s": -18.8, "log10_rate_at_1_bar_per_s": -19.7, "its_range_over_the_methods": [-24.8, -19.6], "free_energy_of_reaction_eV": -0.34}, "400 °C": {"log10_prefactor_per_s": 14.7, "log10_rate_once_there_per_s": -0.8, "log10_rate_at_1_bar_per_s": -6.1, "its_range_over_the_methods": [-8.4, -5.5], "free_energy_of_reaction_eV": -0.18}, "900 °C": {"log10_prefactor_per_s": 14.3, "log10_rate_once_there_per_s": 5.4, "log10_rate_at_1_bar_per_s": -1.2, "its_range_over_the_methods": [-2.6, -0.9], "free_energy_of_reaction_eV": 0.0}}}}, {"cell": 2, "atoms_M_and_X": [24, 118], "chosen_for": "being typical", "outcome": "The path has one saddle. The barrier counts from another minimum of the molecule's, which lies 0.63 eV under the path's start.", "over_the_free_gas_and_the_bare_film_eV": {"before the top": {"r²SCAN+rVV10": -0.41, "r²SCAN": -0.11, "rev-vdW-DF2": -0.33, "PBE0-D3(BJ)": -0.46}, "top": {"r²SCAN+rVV10": 1.32, "r²SCAN": 1.61, "rev-vdW-DF2": 1.36, "PBE0-D3(BJ)": 1.2}, "products": {"r²SCAN+rVV10": -0.25, "r²SCAN": -0.07, "rev-vdW-DF2": -0.19, "PBE0-D3(BJ)": -0.22}}, "barrier_eV": {"r²SCAN+rVV10": 1.73, "r²SCAN": 1.72, "rev-vdW-DF2": 1.68, "PBE0-D3(BJ)": 1.66}, "r²SCAN+rVV10": {"zero-point_energies_to_add_eV": {"before the top": 0.1, "top": -0.03, "products": -0.17}, "top's_imaginary_wavenumber_with_the_rest_of_the_film_held_per_cm": 483, "bare_film": {"M's_neighbours_Å": "H 1.48, N 1.75, N 1.76, Si 2.25", "X's_neighbours_Å": "Si 1.48", "distances_Å": {"M–X": 1.48}, "Bader_charges": {"M": 1.9, "X": -0.66}, "gap_at_Γ_eV": {"r²SCAN+rVV10": 2.65, "PBE0-D3(BJ)": 4.09}}, "before the top": {"distances_Å": {"M–X": 1.48, "M–Y": 3.75, "Y–H": 1.02, "X–H": 3.71}, "Bader_charges": {"M": 1.86, "X": -0.65, "Y": -1.26, "H": 0.41}, "Y's_neighbours_Å": "H 1.02, H 1.02, H 1.02", "gap_at_Γ_eV": {"r²SCAN+rVV10": 2.65, "PBE0-D3(BJ)": 4.09}}, "top": {"distances_Å": {"M–X": 2.73, "M–Y": 1.79, "Y–H": 1.3, "X–H": 0.97}, "Bader_charges": {"M": 1.86, "X": -0.45, "Y": -1.53, "H": 0.35}, "gap_at_Γ_eV": {"r²SCAN+rVV10": 2.61, "PBE0-D3(BJ)": 4.05}}, "products": {"distances_Å": {"M–Y": 1.73}, "Bader_charges": {"M": 2.29, "Y": -1.62}, "Y's_neighbours_Å": "H 1.02, H 1.02, Si 1.73", "gap_at_Γ_eV": {"r²SCAN+rVV10": 2.7, "PBE0-D3(BJ)": 4.14}}, "atoms_about_M_at_the_top_Å": "Si(M) 0.00 0.00 0.00; N 0.99 -0.89 -1.11; N -0.70 -0.70 1.42; N(Y) 0.97 1.45 0.40; Si -2.04 0.46 -0.74; H(H) 1.96 0.75 0.86; H 1.27 1.89 -0.48; H 0.51 2.16 0.98; H(X) 2.51 -0.01 1.07; Si 0.67 -0.21 -2.71; Si -0.59 0.24 2.85; N -2.34 -1.15 -1.38; Si -0.64 -2.40 1.59; Si 2.63 -1.49 -0.60; N 1.12 0.16 3.06; H 3.52 -0.44 -1.15; Si 1.46 -1.51 3.41; H 3.74 1.56 0.41; Si 3.76 -1.60 1.53; H 1.64 3.88 1.21; Si 2.59 1.06 3.44; Si 4.14 0.76 1.61; N 3.14 -1.74 3.17", "rates": {"25 °C": {"log10_prefactor_per_s": 14.4, "log10_rate_once_there_per_s": -14.9, "log10_rate_at_1_bar_per_s": -17.0, "its_range_over_the_methods": [-22.0, -15.0], "free_energy_of_reaction_eV": -0.28}, "400 °C": {"log10_prefactor_per_s": 13.0, "log10_rate_once_there_per_s": 0.1, "log10_rate_at_1_bar_per_s": -5.1, "its_range_over_the_methods": [-7.3, -4.2], "free_energy_of_reaction_eV": -0.16}, "900 °C": {"log10_prefactor_per_s": 12.6, "log10_rate_once_there_per_s": 5.1, "log10_rate_at_1_bar_per_s": -0.9, "its_range_over_the_methods": [-2.1, -0.4], "free_energy_of_reaction_eV": -0.07}}}}, {"cell": 3, "atoms_M_and_X": [15, 120], "chosen_for": "being typical", "outcome": "The path has one saddle.", "over_the_free_gas_and_the_bare_film_eV": {"before the top": {"r²SCAN+rVV10": 0.95, "r²SCAN": 1.26, "rev-vdW-DF2": 0.97, "PBE0-D3(BJ)": 0.81}, "top": {"r²SCAN+rVV10": 1.44, "r²SCAN": 1.76, "rev-vdW-DF2": 1.43, "PBE0-D3(BJ)": 1.26}, "products": {"r²SCAN+rVV10": -0.6, "r²SCAN": -0.42, "rev-vdW-DF2": -0.49, "PBE0-D3(BJ)": -0.57}}, "barrier_eV": {"r²SCAN+rVV10": 0.49, "r²SCAN": 0.5, "rev-vdW-DF2": 0.47, "PBE0-D3(BJ)": 0.45}, "r²SCAN+rVV10": {"zero-point_energies_to_add_eV": {"before the top": 0.15, "top": 0.04, "products": -0.15}, "top's_imaginary_wavenumber_with_the_rest_of_the_film_held_per_cm": 503, "bare_film": {"M's_neighbours_Å": "H 1.49, N 1.73, N 1.75, Si 2.36", "X's_neighbours_Å": "Si 1.49", "distances_Å": {"M–X": 1.49}, "Bader_charges": {"M": 2.26, "X": -0.66}, "gap_at_Γ_eV": {"r²SCAN+rVV10": 2.65, "PBE0-D3(BJ)": 4.08}}, "before the top": {"distances_Å": {"M–X": 1.55, "M–Y": 1.98, "Y–H": 1.02, "X–H": 2.23}, "Bader_charges": {"M": 2.52, "X": -0.67, "Y": -1.38, "H": 0.45}, "Y's_neighbours_Å": "H 1.02, H 1.02, H 1.03, Si 1.98", "gap_at_Γ_eV": {"r²SCAN+rVV10": 2.59, "PBE0-D3(BJ)": 4.02}}, "top": {"distances_Å": {"M–X": 2.16, "M–Y": 1.86, "Y–H": 1.03, "X–H": 2.18}, "Bader_charges": {"M": 2.45, "X": -0.54, "Y": -1.47, "H": 0.48}, "gap_at_Γ_eV": {"r²SCAN+rVV10": 2.49, "PBE0-D3(BJ)": 3.9}}, "products": {"distances_Å": {"M–Y": 1.71}, "Bader_charges": {"M": 2.44, "Y": -1.6}, "Y's_neighbours_Å": "H 1.01, H 1.02, Si 1.71", "gap_at_Γ_eV": {"r²SCAN+rVV10": 2.65, "PBE0-D3(BJ)": 4.07}}, "atoms_about_M_at_the_top_Å": "Si(M) 0.00 0.00 0.00; N 1.44 -0.49 -0.81; N -0.87 -1.19 0.91; N(Y) -1.46 1.02 -0.51; H(X) -0.82 -0.65 -1.89; H(H) -2.25 0.36 -0.59; Si 0.81 1.07 2.02; H -1.70 1.77 0.16; H -1.43 1.47 -1.44; Si -1.49 -0.41 2.36; Si 1.52 -2.16 -1.23; Si -1.21 -2.74 0.19; N 0.10 -3.10 -0.96; H -1.29 3.16 0.49; Si -0.06 1.37 -3.93; Si -1.06 -0.71 -4.05; N -3.04 1.86 -2.77; N -0.42 -2.37 -3.82; N -3.91 -0.87 -2.18; Si -3.19 0.18 -3.35; N -4.62 1.32 -0.55; Si -5.05 -0.33 -1.00", "rates": {"25 °C": {"log10_prefactor_per_s": 14.6, "log10_rate_once_there_per_s": 6.4, "log10_rate_at_1_bar_per_s": -20.0, "its_range_over_the_methods": [-25.4, -17.0], "free_energy_of_reaction_eV": -0.6}, "400 °C": {"log10_prefactor_per_s": 13.9, "log10_rate_once_there_per_s": 10.2, "log10_rate_at_1_bar_per_s": -6.3, "its_range_over_the_methods": [-8.7, -5.0], "free_energy_of_reaction_eV": -0.47}, "900 °C": {"log10_prefactor_per_s": 13.7, "log10_rate_once_there_per_s": 11.6, "log10_rate_at_1_bar_per_s": -1.4, "its_range_over_the_methods": [-2.8, -0.6], "free_energy_of_reaction_eV": -0.35}}}, "doubts": ["Some of these results are doubtful; see the notes after them."], "notes_on_the_results": {"doubts": ["The path's stretches weren't all joined by saddles' own descents, so it may have a further hump."]}}, {"cell": 3, "atoms_M_and_X": [47, 109], "chosen_for": "low products", "outcome": "The path has one saddle. The barrier counts from another minimum of the molecule's, which lies 0.02 eV under the path's start.", "over_the_free_gas_and_the_bare_film_eV": {"before the top": {"r²SCAN+rVV10": -0.48, "r²SCAN": -0.21, "rev-vdW-DF2": -0.44, "PBE0-D3(BJ)": -0.51}, "top": {"r²SCAN+rVV10": 0.71, "r²SCAN": 1.0, "rev-vdW-DF2": 0.76, "PBE0-D3(BJ)": 0.68}, "products": {"r²SCAN+rVV10": -0.86, "r²SCAN": -0.69, "rev-vdW-DF2": -0.81, "PBE0-D3(BJ)": -0.79}}, "barrier_eV": {"r²SCAN+rVV10": 1.19, "r²SCAN": 1.21, "rev-vdW-DF2": 1.2, "PBE0-D3(BJ)": 1.19}, "r²SCAN+rVV10": {"zero-point_energies_to_add_eV": {"before the top": 0.08, "top": -0.03, "products": -0.16}, "top's_imaginary_wavenumber_with_the_rest_of_the_film_held_per_cm": 1261, "bare_film": {"M's_neighbours_Å": "H 1.49, N 1.76, N 1.81, Si 2.30", "X's_neighbours_Å": "Si 1.49", "distances_Å": {"M–X": 1.49}, "Bader_charges": {"M": 2.19, "X": -0.65}, "gap_at_Γ_eV": {"r²SCAN+rVV10": 2.65, "PBE0-D3(BJ)": 4.08}}, "before the top": {"distances_Å": {"M–X": 1.5, "M–Y": 3.61, "Y–H": 1.02, "X–H": 1.92}, "Bader_charges": {"M": 2.31, "X": -0.66, "Y": -1.24, "H": 0.42}, "Y's_neighbours_Å": "H 1.02, H 1.02, H 1.02", "gap_at_Γ_eV": {"r²SCAN+rVV10": 2.71, "PBE0-D3(BJ)": 4.13}}, "top": {"distances_Å": {"M–X": 1.82, "M–Y": 1.85, "Y–H": 1.31, "X–H": 1.02}, "Bader_charges": {"M": 2.51, "X": -0.5, "Y": -1.5, "H": 0.35}, "gap_at_Γ_eV": {"r²SCAN+rVV10": 2.69, "PBE0-D3(BJ)": 4.12}}, "products": {"distances_Å": {"M–Y": 1.72}, "Bader_charges": {"M": 2.47, "Y": -1.61}, "Y's_neighbours_Å": "H 1.01, H 1.02, Si 1.72", "gap_at_Γ_eV": {"r²SCAN+rVV10": 2.66, "PBE0-D3(BJ)": 4.08}}, "atoms_about_M_at_the_top_Å": "Si(M) 0.00 0.00 0.00; N 1.15 0.50 1.26; N -1.51 0.54 -0.84; H(X) -1.18 -0.25 1.37; N(Y) -0.05 -1.83 0.31; H(H) -0.85 -1.19 1.13; Si 1.20 -0.13 -2.02; H 0.83 -2.16 0.70; H -0.39 -2.50 -0.38; Si -1.79 -0.35 -2.29; N -0.18 -0.91 -2.82; Si 0.60 1.00 2.86; Si -3.04 0.98 -0.09; H -0.60 0.23 3.21; N -2.85 1.98 1.29; H -2.47 -2.66 2.53; H 1.22 -4.48 0.41", "rates": {"25 °C": {"log10_prefactor_per_s": 13.9, "log10_rate_once_there_per_s": -6.2, "log10_rate_at_1_bar_per_s": -6.7, "its_range_over_the_methods": [-11.3, -6.3], "free_energy_of_reaction_eV": -0.87}, "400 °C": {"log10_prefactor_per_s": 12.8, "log10_rate_once_there_per_s": 3.8, "log10_rate_at_1_bar_per_s": -0.1, "its_range_over_the_methods": [-2.3, 0.1], "free_energy_of_reaction_eV": -0.76}, "900 °C": {"log10_prefactor_per_s": 12.4, "log10_rate_once_there_per_s": 7.3, "log10_rate_at_1_bar_per_s": 2.3, "its_range_over_the_methods": [1.0, 2.4], "free_energy_of_reaction_eV": -0.68}}}}, {"cell": 3, "atoms_M_and_X": [51, 110], "chosen_for": "a low top", "outcome": "The path has one saddle. The barrier counts from another minimum of the molecule's, which lies 1.27 eV under the path's start. The molecule rests on another atom than M, and the barrier includes its move from there, where it may split more easily. With the rest of the film held, the reacting atoms have no unstable vibration at the top, so their softest stands in for it, and any rate is rougher.", "over_the_free_gas_and_the_bare_film_eV": {"before the top": {"r²SCAN+rVV10": -0.59, "r²SCAN": -0.33, "rev-vdW-DF2": -0.54, "PBE0-D3(BJ)": -0.66}, "top": {"r²SCAN+rVV10": 0.77, "r²SCAN": 1.05, "rev-vdW-DF2": 0.85, "PBE0-D3(BJ)": 0.77}, "products": {"r²SCAN+rVV10": -0.65, "r²SCAN": -0.48, "rev-vdW-DF2": -0.57, "PBE0-D3(BJ)": -0.59}}, "barrier_eV": {"r²SCAN+rVV10": 1.37, "r²SCAN": 1.38, "rev-vdW-DF2": 1.39, "PBE0-D3(BJ)": 1.43}, "r²SCAN+rVV10": {"zero-point_energies_to_add_eV": {"before the top": 0.14, "top": 0.01, "products": -0.18}, "bare_film": {"M's_neighbours_Å": "H 1.48, N 1.74, N 1.74, N 1.75", "X's_neighbours_Å": "Si 1.48", "distances_Å": {"M–X": 1.48}, "Bader_charges": {"M": 2.98, "X": -0.67}, "gap_at_Γ_eV": {"r²SCAN+rVV10": 2.65, "PBE0-D3(BJ)": 4.08}}, "before the top": {"distances_Å": {"M–X": 1.48, "M–Y": 3.15, "Y–H": 1.02, "X–H": 1.79}, "Bader_charges": {"M": 2.99, "X": -0.68, "Y": -1.33, "H": 0.43}, "Y's_neighbours_Å": "H 1.02, H 1.02, H 1.03, Si 2.14", "other_bonds_changed": {"made": {"Si–N(Y)": 1}}, "gap_at_Γ_eV": {"r²SCAN+rVV10": 2.44, "PBE0-D3(BJ)": 3.83}}, "top": {"distances_Å": {"M–X": 2.96, "M–Y": 1.79, "Y–H": 1.27, "X–H": 0.95}, "Bader_charges": {"M": 3.08, "X": -0.54, "Y": -1.56, "H": 0.38}, "other_bonds_changed": {"made": {"Si–H(X)": 1}}, "gap_at_Γ_eV": {"r²SCAN+rVV10": 2.68, "PBE0-D3(BJ)": 4.1}}, "products": {"distances_Å": {"M–Y": 1.71}, "Bader_charges": {"M": 3.1, "Y": -1.7}, "Y's_neighbours_Å": "H 1.02, H 1.02, Si 1.71", "gap_at_Γ_eV": {"r²SCAN+rVV10": 2.64, "PBE0-D3(BJ)": 4.07}}, "atoms_about_M_at_the_top_Å": "Si(M) 0.00 0.00 0.00; N 0.95 -0.07 1.44; N -0.44 1.66 -0.21; N 0.49 -0.51 -1.60; N(Y) -1.33 -1.15 0.33; H(H) -1.61 -1.42 -0.88; H -1.03 -2.00 0.82; H -2.29 -0.91 0.61; H -1.80 -0.34 2.25; Si 2.10 0.06 -2.01; H(X) -1.87 -1.43 -1.80; Si 0.53 2.60 -1.39; Si -0.68 -1.06 -2.89; N -1.31 -0.34 3.14; N -3.50 1.00 -1.56; H -0.64 -2.56 -3.02; N -2.18 -0.37 -3.74; N -4.29 -0.90 0.40; Si -3.71 0.02 -2.97; H -3.15 -3.63 -0.32; N -4.67 -1.33 -2.49", "rates": {"25 °C": {"log10_prefactor_per_s": 14.6, "log10_rate_once_there_per_s": -8.5, "log10_rate_at_1_bar_per_s": -8.7, "its_range_over_the_methods": [-13.0, -8.7], "free_energy_of_reaction_eV": -0.67}, "400 °C": {"log10_prefactor_per_s": 13.3, "log10_rate_once_there_per_s": 3.1, "log10_rate_at_1_bar_per_s": -1.3, "its_range_over_the_methods": [-3.4, -1.3], "free_energy_of_reaction_eV": -0.55}, "900 °C": {"log10_prefactor_per_s": 12.9, "log10_rate_once_there_per_s": 7.1, "log10_rate_at_1_bar_per_s": 1.3, "its_range_over_the_methods": [0.1, 1.3], "free_energy_of_reaction_eV": -0.45}}}, "doubts": ["Some of these results are doubtful; see the notes after them."], "notes_on_the_results": {"doubts": ["The path's stretches weren't all joined by saddles' own descents, so it may have a further hump."]}}], "run_times": ["r²SCAN+rVV10 relaxation of the film alone, in VASP, 3 runs (124 atoms): 217 to 286 s each on 16 vCPUs (AMD EPYC, Intel Xeon).", "a search for the reaction's paths with the learned potential PET-MAD and D3(BJ), 3 runs (128 atoms): 6,791 to 9,395 s each on 8 vCPUs (AMD EPYC, Intel Xeon).", "r²SCAN+rVV10 search for the saddle and its two sides, in VASP, with the learned potential PET-MAD choosing the steps, 7 runs (128 atoms): 1,362 to 5,084 s each on 16 vCPUs (AMD EPYC, Intel Xeon).", "r²SCAN+rVV10 relaxation of the products, in VASP, with the learned potential PET-MAD choosing the steps, 13 runs (126 atoms): 158 to 496 s each on 16 vCPUs (AMD EPYC, Intel Xeon).", "single points in r²SCAN+rVV10, then rev-vdW-DF2, then r²SCAN, then PBE0-D3(BJ), in VASP, 23 runs (2 to 128 atoms): 162 to 1,747 s each on 16 vCPUs (AMD EPYC, Intel Xeon).", "r²SCAN+rVV10 vibrations of the reacting atoms, by finite differences, in VASP, 24 runs (124 to 128 atoms): 323 to 2,354 s each on 16 vCPUs (AMD EPYC, Intel Xeon).", "r²SCAN+rVV10 single points with no spin, opposed spins and as a triplet, in VASP, 12 runs (126 to 128 atoms): 413 to 870 s each on 16 vCPUs (AMD EPYC, Intel Xeon).", "r²SCAN+rVV10 relaxation of the film once the gas is taken out, in VASP, with the learned potential PET-MAD choosing the steps, 6 runs (124 atoms): 305 to 525 s each on 16 vCPUs (AMD EPYC, Intel Xeon).", "r²SCAN+rVV10 relaxation and vibrations of the free gas, in VASP, 2 runs (2 to 4 atoms): 198 to 650 s each on 16 vCPUs (AMD EPYC, Intel Xeon)."]}